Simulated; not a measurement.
{"formula": "Ag2MgGeO4", "space_group": "I-4", "property": "point defect", "of": {"defect": "Ag on Mg's site"}, "method": {"name": "HSE06 supercell at one k-point, with the atoms held where r²SCAN left them after a search in PBEsol, and corrected for its size", "program": "VASP 6.6.1, with our DFT code for the band gap and the permittivities, and pydefect 0.10.1 for the correction", "known_error": "This sort of defect wasn't checked systematically, but donors' levels deeper than 0.1 eV were 0.3 eV from measured ones on average, and anion vacancies' 0.5 eV."}, "notes": ["Charges from +1 to −3 were calculated, in a supercell of 64 atoms whose images lie 10.1 Å apart. There, at one mean-value k-point, away from Γ, VASP relaxed 17 defect structures with PBEsol, and then, with r²SCAN, the best at each charge that the defect held. A relaxation stops, often at its first step in the second functional, once it is predicted to gain under 4 meV more in the first or 8 meV in the second, and that gain is counted. One that runs out of steps may have up to 50 meV left. The size correction (after Kumagai and Oba) uses a static permittivity of 8.4 to 12.4 by axis.", "VASP then ran HSE06 on four of the defect's structures and on the perfect cell, with the atoms held. Those are the states that were stable in r²SCAN or might become so, with any other spin that lay lowest in PBEsol but that neither of the two could hold, and the hybrid hasn't tested any other charge. The valence-band top is the perfect cell's highest level, moved by r²SCAN's step from its k-point to the true top, and the gap of 2.0 eV is HSE06's by our DFT code.", "Where Ag has a partly filled d or f shell, its levels are less sure, since its structures and spins come from semilocal functionals, and a hybrid too can misplace such a shell.", "Only the nearest neighbours are listed, so longer bonds may be left out.", "The remaining notes are on the crystal's structure and ground state.", "r²SCAN puts Cu's and Ag's filled d levels too high, so such a compound's gap is typically 0.8 to 1.5 eV too narrow, and can close."], "caution": "Some of these results are doubtful; see the notes after them.", "structure": {"cell": {"a": 5.054, "c": 8.599}, "sites": [["Ag", "2a", 0, 0, 0], ["Ag", "2c", 0, 0.5, 0.25], ["Mg", "2b", 0, 0, 0.5], ["Ge", "2d", 0, 0.5, 0.75], ["O", "8g", 0.1624, 0.2665, 0.6324]], "relaxed_in": "r²SCAN", "starting_structure": "a calculated one from the Alexandria database"}, "values": {"host_band_gap_eV": 1.98, "stable_charges": [0, -1], "transition_levels": [{"charges": "0/-1", "above_valence_band_eV": 1.21, "below_conduction_band_eV": 0.77}]}, "ground_state": {"method": "r²SCAN", "program": "our DFT code", "energy_above_hull_meV_per_atom": 42, "magnetic_order": "none"}, "notes_on_the_results": {"notes": ["As the Fermi level rises through the gap, the defect's charge goes from 0 to −1. (0/−1) lies 1.21 eV above the valence-band top and 0.77 eV below the conduction-band bottom. No positive state was found to be stable in the gap.", "Counting from the valence-band top, the study from r²SCAN's energies, in the same gap, has (0/−1) at 1.48 eV.", "At a charge of −1, it has 4 O at 2.12 to 2.48 Å, where Mg had 4 O at 1.95 Å, and lies 0.8 Å off the site. At a charge of 0, with one unpaired electron and 39% of the atoms' spin on one Ag, it has 4 O at 2.08 to 2.41 Å, where Mg had 4 O at 1.95 Å, and lies 0.7 Å off the site.", "In HSE06 some of the charge is in a band at a charge of +1, so that state is left out.", "These further numbers aren't settled. A state at a charge of +1 isn't counted, since some of the charge is in a band. If it is counted, then by HSE06's own states, at +1, 0 and −1, (+1/0) lies 0.10 eV above the valence-band top. The energy of so spread a hole depends on the cell. At its one k-point, the perfect crystal's highest filled level lies 0.02 eV below the valence-band top, and the hole gains up to 0.15 eV by exchange with itself."]}, "run_times": {"this_property": ["Our DFT code, r²SCAN single point (8 atoms, 75 k-points): 3 s on 4 vCPUs (AMD EPYC 9R05).", "Our DFT code, HSE06 single point with band energies (8 atoms, 128 k-points, bands at 1 k-point): 35 s on 16 vCPUs (Intel Xeon).", "Our DFT code, r²SCAN single point with band energies (8 atoms, 6×6×6 k-mesh, bands at 4 k-points): 6 s on 4 vCPUs (Intel Xeon 6975P-C).", "Our DFT code, r²SCAN DFPT Γ-point phonons, permittivity and Born charges with their ground state (8 atoms, 6×6×6 k-mesh, further k-points of its own for the field's response): 1.9 min on 4 vCPUs (AMD EPYC 9R45).", "pydefect, finite-size charge corrections, 29 runs: 2 to 4 s each on 4 vCPUs, summing to 68 s.", "Its runs, timed or not, include those on the perfect crystal, and the semilocal search for the defect's structures."]}}